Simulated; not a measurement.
{"formula": "C30H24N4", "space_group": "P-1", "property": "band gap", "method": {"name": "HSE06, without phonons or spin–orbit coupling, but for the values that name the coupling", "program": "dft", "known_error": ""}, "notes": ["Coordinates of k are in the reciprocal axes of the conventional cell."], "structure": {"cell": {"a": 5.182, "b": 10.574, "c": 11.271, "alpha": 65.96, "beta": 77.13, "gamma": 80.7}, "sites": [["C", "2i", 0.053, 0.2041, 0.2969], ["C", "2i", 0.052, 0.1156, 0.2302], ["C", "2i", 0.0903, 0.5343, 0.3653], ["C", "2i", 0.129, 0.9816, 0.7241], ["C", "2i", 0.1507, 0.4024, 0.5926], ["C", "2i", 0.1272, 0.8055, 0.5914], ["C", "2i", 0.2373, 0.4385, 0.4568], ["C", "2i", 0.2781, 0.3983, 0.8455], ["C", "2i", 0.322, 0.9938, 0.6097], ["C", "2i", 0.3209, 0.904, 0.542], ["C", "2i", 0.3702, 0.2977, 0.7913], ["C", "2i", 0.3753, 0.3923, 0.9531], ["C", "2i", 0.3484, 0.814, 0.0421], ["C", "2i", 0.4345, 0.7116, 0.9908], ["C", "2i", 0.4467, 0.8108, 0.1478], ["H", "2i", 0.1302, 0.0514, 0.7726], ["H", "2i", 0.1375, 0.4834, 0.8019], ["H", "2i", 0.2005, 0.2797, 0.2585], ["H", "2i", 0.1977, 0.1268, 0.1418], ["H", "2i", 0.1262, 0.7397, 0.5386], ["H", "2i", 0.1696, 0.5646, 0.2612], ["H", "2i", 0.2021, 0.8968, -0.0005], ["H", "2i", 0.3004, 0.4712, 0.9932], ["H", "2i", 0.4145, 0.232, 0.6412], ["H", "2i", 0.4274, 0.3932, 0.4225], ["H", "2i", 0.3572, 0.7144, 0.9079], ["H", "2i", 0.3758, 0.8892, 0.1892], ["N", "2i", 0.3031, 0.3004, 0.6789], ["N", "2i", 0.5012, 0.0879, 0.5663]], "relaxed_in": "r²SCAN+rVV10", "starting_structure": "a measured one from the Crystallography Open Database"}, "values": {"band_gap_eV": 1.1, "gap_type": "direct", "valence_top_at": "zone-boundary point k = (0.5, 0.5, 0)", "conduction_bottom_at": "zone-boundary point k = (0.5, 0.5, 0)", "least_direct_gap_eV": 1.1, "band_gap_with_spin_orbit_eV": 1.1}, "ground_state": {"method": "r²SCAN+rVV10", "program": "dft", "energy_above_hull_meV_per_atom": 177, "band_gap_eV": 0.45, "magnetic_order": "none"}, "notes_on_the_results": {"notes": ["Spin–orbit coupling doesn't change the gap in r²SCAN on this structure, and so is taken not to change HSE06's.", "The remaining notes are on the crystal's structure and ground state.", "Its volume ends 7% smaller than in the measured structure from which it began. The calculation leaves out thermal and zero-point expansion."]}, "run_times": {"this_property": ["HSE06 single point with band energies (58 atoms, 30 k-points, bands at 7 k-points): 54 s on 32 vCPUs (Intel Xeon).", "r²SCAN single point, 2 runs (58 atoms): 11 s (24 k-points) and 27 s (84 k-points) on 16 vCPUs (Intel Xeon).", "r²SCAN single point with band energies, 2 runs (58 atoms, 48 k-points): 17 s (bands at 38 k-points) and 42 s (bands at 171 k-points) on 16 vCPUs.", "r²SCAN+SOC single point with band energies (58 atoms, 36 k-points, with a search for the band edges over many further k-points): 81 s on 16 vCPUs (Intel Xeon).", "Together these used 76 vCPU-minutes.", "Of these, the runs added for a study of the band edges with spin–orbit coupling (methods run: r²SCAN, r²SCAN+SOC) used 47 vCPU-minutes.", "A calculation may also rest on runs that weren't added for it."]}}